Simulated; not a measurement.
{"formula": "Fe2CoRhN", "space_group": "P4/mmm", "property": "relaxed structure and formation energy", "method": {"name": "r²SCAN", "program": "dft", "known_error": "On magnetic metals in our tests, it missed measured formation enthalpies by 0.08 eV per atom and volumes by 2% on average. Its competing phases and elements may have used any of our builds. Put on one zero, their energies agreed within 0.13 meV per atom in nine of ten, but about one magnetic run in fifty ended in another state."}, "notes": ["A learned potential took the relaxation's first steps, and DFT finished it. No distortion of lower symmetry was looked for, except any that an order of spins or orbitals brings, so the crystal may be unstable against one.", "The hull is built from a list of measured and predicted phases of these elements, in the same method. Most of those were relaxed by a learned potential and then loosely by DFT, which in a few left the potential's cell as it was.", "In our tests the cohesive energies of 22 transition metals missed by 0.4 eV per atom on average, and a compound carries its elements' errors in proportion.", "The states at the Fermi level are averaged over about 0.1 eV.", "Our list of phases has no other structure of this formula, so none was compared.", "The calculation leaves out spin–orbit coupling, which is strong on Rh, and can change or remove the moments, and with them the order and any gap.", "r²SCAN can give a metal moments that are too large, or that the real one lacks, and can choose the wrong order."], "values": {"formation_energy_eV_per_atom": -0.109, "energy_above_hull_meV_per_atom": 76, "cohesive_energy_eV_per_atom": 4.97, "band_gap_eV": 0.0, "states_at_fermi_level_per_eV_per_atom": 0.54, "unenhanced_sommerfeld_coefficient_mJ_per_K2_per_mol_of_atoms": 1.28, "density_g_per_cm3": 8.59, "volume_Å3_per_atom": 11.11, "magnetic_order": "ferromagnetic", "kind_of_order_is_decided_in_this_method": true, "net_moment_μB_per_formula_unit": 8.48, "dimensions_of_bonding": 3, "is_polar": false, "nearest_neighbours_Å": {"Co–N": 1.85, "Fe–N": 1.94, "Fe–Rh": 2.68}, "neighbours": {"Fe": "2 N at 1.94 Å (180° apart), 4 Co at 2.68 Å, 4 Rh at 2.68 Å and 4 Fe at 2.74 Å", "Co": "2 N at 1.85 Å (180° apart), 8 Fe at 2.68 Å and 4 Rh at 2.74 Å", "Rh": "8 Fe at 2.68 Å and 4 Co at 2.74 Å [cuboctahedron]", "N": "2 Co at 1.85 Å and 4 Fe at 1.94 Å [NCo₂Fe₄ octahedron]"}, "shortest_distances_of_other_pairs_Å": {"Co–Co": 3.7, "Rh–Rh": 3.7}, "lowest_mixture_of_other_formulas": [{"formula": "FeCo", "space_group": "Pm-3m", "share_of_atoms": 0.4, "formation_energy_eV_per_atom": -0.219, "structure_is_from": "the Materials Project"}, {"formula": "FeRh", "space_group": "Pm-3m", "share_of_atoms": 0.4, "formation_energy_eV_per_atom": -0.235, "structure_is_from": "the Materials Project"}, {"formula": "N2", "space_group": "Pa-3", "share_of_atoms": 0.2, "formation_energy_eV_per_atom": -0.016, "structure_is_from": "the Materials Project"}], "energy_above_that_mixture_meV_per_atom": 76}, "structure": {"cell": {"a": 3.873, "c": 3.703}, "sites": [["Fe", "2e", 0, 0.5, 0.5], ["Co", "1a", 0, 0, 0], ["Rh", "1c", 0.5, 0.5, 0], ["N", "1b", 0, 0, 0.5]], "relaxed_in": "r²SCAN", "before_relaxation": {"source": "a calculated one from the Alexandria database", "space_group": "P4/mmm", "cell": {"a": 3.859, "c": 3.757}, "sites": [["Fe", "2e", 0, 0.5, 0.5], ["Co", "1a", 0, 0, 0], ["Rh", "1c", 0.5, 0.5, 0], ["N", "1b", 0, 0, 0.5]]}}, "notes_on_the_results": {"notes": ["The formation energy is relative to ferromagnetic bcc Fe, ferromagnetic fcc Co (lower in r²SCAN than its usual form), fcc Rh and N₂ molecules."]}, "run_times": {"relaxation_and_ground_state": ["The learned potential PET-OMat, first guess at the structure, which DFT may not use (5 atoms): 9 s on 4 vCPUs (AMD EPYC).", "r²SCAN single point, 17 runs: from 7 s (5 atoms, 588 k-points, light settings) to 39 s (10 atoms, 320 k-points, spin-polarised, light settings) on 4 vCPUs (Intel Xeon), summing to 5.5 min.", "r²SCAN single point, 2 runs (10 atoms, spin-polarised): 5 s (300 k-points, light settings) and 10 s (800 k-points) on 16 vCPUs (AMD EPYC).", "r²SCAN relaxation (5 atoms, 686 k-points, spin-polarised, 6 steps): 34 s on 4 vCPUs (Intel Xeon).", "r²SCAN relaxation, 2 runs (10 atoms, spin-polarised): 10 s (7×7×7 k-mesh, 5 steps) and 22 s (320 k-points, 8 steps) on 16 vCPUs (AMD EPYC).", "r²SCAN single point with band energies (5 atoms, 1,458 k-points, bands at 322 k-points, spin-polarised): 11 s on 16 vCPUs (Intel Xeon).", "Together these used 40 vCPU-minutes."]}}